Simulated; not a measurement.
{"what": "Decomposition of TiF3 in the gas", "formula": "TiF3", "about": "The first step by which one uncharged molecule falls into two, in the gas, which competes with atomic layer deposition. Routes of several steps, chains of radicals, reactions between molecules and those on surfaces weren't searched, and any of them can be far faster. The molecule is a precursor, a co-reactant or a possible by-product of a cycle that deposits a conductor, and may never have been made. Formulas show which atoms are joined, and no multiple bonds.", "method": {"program": "The DFT code, in Gaussian basis sets, with all electrons and scalar relativity (X2C), but for the values that are marked as in plane waves.", "search": "The learned potential OrbMol-v2 searched each species' shapes, conformers and spins. It also ranked the breaking of every bond outside a ring, and the usual eliminations, in which an atom or group moves through a ring of up to six to another that then leaves. It sought the saddles of up to six with low products. DFT followed the loss of each ligand from a metal, and what the potential found likeliest of the rest. Retro-ene steps, those that break two bonds of a ring, and most within one alkyl group weren't searched.", "structures": "The lowest few forms of each low spin, and the saddles, were relaxed in PBE0-D3(BJ), which also gave the harmonic vibrations. That used x2c-TZVPPall on C and H, and the energies' basis on other atoms.", "energies": "Single points on those structures, each with a search for lower electronic states, in x2c-TZVPPall (quadruple zeta from K on) with added diffuse functions, and with no counterpoise correction. Open shells are unrestricted, and so is a singlet where that lowers it. Each species has the spin that is lowest in ωB97M-V, which is the main method, and a saddle has the molecule's. ωB97M(2) is a double hybrid, which can fail badly for a partly filled d shell.", "CCSD(T)": "On restricted Hartree–Fock orbitals, in x2c-TZVPPall, plus MP2's change on going to x2c-QZVPPall with added diffuse functions. Hf to Hg instead have cc-pwCVTZ-PP and cc-pwCVQZ-PP, with core potentials. The valence is correlated, with any shells just under it. It isn't extrapolated to a complete basis.", "plane_waves": "Four functionals that are used on metals' surfaces are shown for comparison, and enter no rate. They are PAW single points on the same structures and spins, with 10 Å or more between periodic images, and cutoffs centred on 510 or 570 eV. RPBE has no dispersion, and optB88-vdW is close kin to rev-vdW-DF2, so their agreement shows little.", "thermal_terms": "An ideal gas of rigid rotors with unscaled harmonic vibrations, in one conformer. The entropy of modes under about 100 cm⁻¹ is damped by Grimme's formula. All the methods share these terms, and the spin–orbit shift.", "charges_and_bond_orders": "Intrinsic charges come from the DFT code's own form of intrinsic atomic orbitals, and bond orders are Wiberg–Mayer indices in similar orbitals.", "rates": "A channel with a saddle has transition-state theory's rate, with no tunnelling. One without is a rough ceiling, as no path was calculated: the equilibrium constant, times the rate at which its products would rejoin at every collision of hard spheres 5 Å across. That ceiling and kT/h cap every channel. A barrier to rejoining, a change of spin or the need to line up can make the real rate lower by powers of ten. Each is then slowed to 100 Pa of N2 by Lindemann and Hinshelwood's formula, with strong collisions and harmonic states. They're forward rates alone, and an error of 10 kJ/mol changes one 8-fold at 300 °C. The shared entropies' error can be tenfold too, and isn't in the spread."}, "check_against_measurements": "On 30 measured transition metals' bond enthalpies (nearly all to F, Cl or methyl, and none of them to Zr or Hf), ωB97M-V is off by a mean of 18 kJ/mol (4.8%), and passes the marks that were set beforehand. Against 5 measured rates of silanes' and aluminium alkyls' eliminations at high pressure, the rates were off by a mean factor of 18.1 in ωB97M-V, 19.8 in PBE0-D3(BJ) and 86.0 in r²SCAN-D4. As free-energy barriers, in ωB97M-V, 8 differences between them of over 0.2 eV (0.68 on average) were 29% off, and 100% had the right sign. So ωB97M-V missed our pass mark (tenfold, with differences under 50% off and 85% right in sign). No transition metal's rate was checked, nor the slowing at low pressure.", "searched": {"starts_of_the_molecule": 20, "channels_ranked_by_the_learned_potential": 2, "saddles_sought": 0, "saddles_that_it_found": 0}, "channels": [{"reaction": "TiF3 → TiF2 + F", "how": "a ligand leaves the metal", "products_less_the_molecule": {"enthalpy_at_298_K_kJ_per_mol": {"ωB97M-V": 609.6, "PBE0-D3(BJ)": 601.4, "r²SCAN-D4": 624.4, "ωB97M(2)": 616.6, "CCSD(T)": 624.0}, "agreement": "They agree on its sign, and span 23 kJ/mol, or 4% of ωB97M-V's.", "the_same_in_plane_waves": {"rev-vdW-DF2": 653.2, "r²SCAN+rVV10": 626.5, "optB88-vdW": 646.0, "RPBE": 617.6}, "spin–orbit_shift_within_those_kJ_per_mol (only degenerate radicals' and atoms' first-order lowering)": -1.7, "PBE0-D3(BJ)_entropy_at_298_K_and_1_bar_J_per_mol_K": 137}, "ceiling_on_the_forward_rate_at_300_°C": {"log10_per_s_in_100_Pa_of_N2": {"ωB97M-V": -41.1, "PBE0-D3(BJ)": -40.4, "r²SCAN-D4": -42.4, "ωB97M(2)": -41.8, "CCSD(T)": -42.4}, "in_ωB97M-V": {"at_high_pressure": {"log10_per_s": -38.4, "Arrhenius_energy_kJ_per_mol": 608, "log10_of_the_prefactor_per_s": 17.0}, "log10_of_the_share_of_10_Pa_of_this_reactant_that_this_step_alone_would_split_at_equilibrium": -22.2}}}], "these_channels_together": {"conditions": "10 Pa of the vapour in 100 Pa of N2. In ωB97M-V at 300 °C the fastest is TiF3 → TiF2 + F, which has only a ceiling. It's for single molecules, with no oligomer counted.", "fastest_of_them_at_300_°C": "the same in every method", "log10_of_the_ceiling_on_the_forward_rate_per_s": {"100 °C": {"ωB97M-V": -70.3, "PBE0-D3(BJ)": -69.2, "r²SCAN-D4": -72.3, "ωB97M(2)": -71.3, "CCSD(T)": -72.3}, "200 °C": {"ωB97M-V": -52.6, "PBE0-D3(BJ)": -51.7, "r²SCAN-D4": -54.2, "ωB97M(2)": -53.3, "CCSD(T)": -54.1}, "300 °C": {"ωB97M-V": -41.1, "PBE0-D3(BJ)": -40.4, "r²SCAN-D4": -42.4, "ωB97M(2)": -41.8, "CCSD(T)": -42.4}, "400 °C": {"ωB97M-V": -33.1, "PBE0-D3(BJ)": -32.5, "r²SCAN-D4": -34.2, "ωB97M(2)": -33.7, "CCSD(T)": -34.2}}, "spread_across_methods_in_powers_of_ten": {"100 °C": 3.1, "200 °C": 2.5, "300 °C": 2.0, "400 °C": 1.7}, "°C_at_which_the_ceiling_on_the_forward_rate_reaches_0.01_per_s": {"ωB97M-V": "over 800", "PBE0-D3(BJ)": "over 800", "r²SCAN-D4": "over 800", "ωB97M(2)": "over 800", "CCSD(T)": "over 800"}, "°C_at_which_TiF3 → TiF2 + F_alone_would_split_1%_of_10_Pa_of_its_reactant_at_equilibrium": {"ωB97M-V": "over 800", "PBE0-D3(BJ)": "over 800", "r²SCAN-D4": "over 800", "ωB97M(2)": "over 800", "CCSD(T)": "over 800"}}, "species": [{"species": "TiF3", "spin_in_ωB97M-V": "doublet", "spins_relaxed_in_DFT": ["doublet"], "in_PBE0-D3(BJ)": {"ligands": [{"ligand": "F", "count": 3, "distances_Å": {"Ti–F": [1.77]}, "summed_bond_order": 0.83, "intrinsic_charge_e": -0.52}], "centre's_charge_e": {"intrinsic": 1.55, "Bader": 2.05}, "dipole_moment_D": 0.0, "highest_filled_level_eV": -7.24, "orbital_gap_eV": 4.79, "zero_point_energy_kJ_per_mol": 15.9, "entropy_at_298_K_J_per_mol_K": 301, "atoms_Å": "Ti 0.000 0.000 0.000; F 1.388 0.669 -0.872; F 0.095 -1.620 0.707; F -1.483 0.953 0.167"}}, {"species": "TiF2", "spin_in_ωB97M-V": "triplet", "spins_relaxed_in_DFT": ["singlet", "triplet"], "other_low_spins'_electronic_energies_over_it_kJ_per_mol": {"broken-symmetry singlet": {"ωB97M-V": 32.7, "PBE0-D3(BJ)": 40.2, "r²SCAN-D4": 38.0, "ωB97M(2)": 36.6}}, "in_PBE0-D3(BJ)": {"ligands": [{"ligand": "F", "count": 2, "distances_Å": {"Ti–F": [1.79]}, "summed_bond_order": 0.79, "intrinsic_charge_e": -0.56}], "centre's_charge_e": {"intrinsic": 1.12, "Bader": 1.47}, "atoms_Å": "Ti 0.000 0.000 0.000; F -1.239 -1.168 0.553; F 1.240 0.151 -1.283"}}, {"species": "F", "spin_in_ωB97M-V": "doublet"}], "relaxed_again_in_plane_waves": {"method": "From the same search, relaxed in rev-vdW-DF2 with the spin held, and with vibrations by finite differences. Its entropy is harmonic, at 1 bar, with softer modes raised to 50 cm⁻¹.", "species": [{"species": "TiF3", "in_rev-vdW-DF2": {"spin": "doublet", "entropy_at_298_K_J_per_mol_K": 304, "wavenumbers_cm⁻¹_(imaginary_as_negative)": "89 176 177 637 755 755"}}]}, "run_times": ["search over shapes, conformers and spins, with the learned potential OrbMol-v2, 2 runs (3 to 4 atoms): 15 to 16 s each on 4 vCPUs (AMD EPYC, Intel Xeon).", "rev-vdW-DF2 relaxations and vibrations in plane waves, in the DFT code (4 atoms): 672 s on 8 vCPUs (AMD EPYC).", "single points in four functionals in plane waves, in the DFT code, 4 runs (1 to 4 atoms): 52 to 217 s each on 8 vCPUs (AMD EPYC).", "PBE0-D3(BJ) relaxations and vibrations, in the DFT code, 3 runs (1 to 4 atoms): 5 to 442 s each on 4 vCPUs (AMD EPYC).", "single points in four functionals, with PBE0's charges and bond orders, in the DFT code, 4 runs (1 to 4 atoms): 7 to 127 s each on 4 vCPUs (AMD EPYC).", "survey of the ways to fall apart, with the learned potential OrbMol-v2 (4 atoms): 21 s on 4 vCPUs (Intel Xeon).", "CCSD(T) in a triple-zeta basis, and MP2 in a quadruple-zeta one, in the DFT code (4 atoms): 57 s on 8 vCPUs (AMD EPYC).", "CCSD(T) in a triple-zeta basis, and MP2 in a quadruple-zeta one, in the DFT code, 2 runs (1 to 3 atoms): 4 to 71 s each on 4 vCPUs (AMD EPYC)."]}